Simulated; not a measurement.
{"formula": "V2Mo2Cr", "space_group": "Cmcm", "property": "orbital make-up of the electronic states", "method": {"name": "r²SCAN, with Löwdin's projections of the states", "program": "our DFT code", "known_error": "In our tests on 61 crystals, our DFT code and VASP agreed within 0.05 eV on a centre and 1 point on a share nine times in ten, but another choice of orbitals often changes a share by 10 to 60% of itself, and typically moves a centre by 0.1 eV, or by 0.3 for an early metal's d and 0.7 for a metal's p."}, "notes": ["Our DFT code projects the states on free atoms' orbitals, made orthogonal by Löwdin's method, and our own script averages over energy, so counts and shares are approximate.", "A shell's centre is the mean energy of the middle 80% of its filled states, over all its element's atoms, and its marks are the means around their 10% and 90% points. Its count includes its share of the bonds, so a formally empty shell has one too.", "Energies are from the Fermi level, and states are counted down to −17 eV. A shell may have gaps between its marks, so its centre is a mean and needn't be a level. Weight in a distant band can pull a mark far out, and the centre too.", "Densities of states are of both spins, and are converged to about 5%, except beside narrow peaks and in dips. Those at the Fermi level are averaged over about 0.1 eV, so beside a steep edge they take in its tail.", "The rest of the states lies in shells that aren't named, such as most elements' outer s, or in no orbital, as between the atoms. Most metals' empty p shells aren't projected on, so their neighbours' counts and shares take in part of that weight.", "The remaining notes are on the crystal's structure and ground state.", "r²SCAN puts the magnetic metals Cr, Fe and Co too low in energy beside many of their compounds, so one that has been made can seem unstable, most of all where that element is among its competing phases.", "r²SCAN can give a metal moments that are too large, or that the real one lacks, and can choose the wrong order."], "structure": {"cell": {"a": 4.257, "b": 15.189, "c": 4.321}, "sites": [["V", "4c", 0, 0.0512, 0.25], ["V", "4c", 0, 0.2486, 0.25], ["Mo", "4c", 0, 0.4479, 0.25], ["Mo", "4c", 0, 0.6521, 0.25], ["Cr", "4c", 0, 0.8505, 0.25]], "relaxed_in": "r²SCAN", "starting_structure": "a calculated one from the Alexandria database"}, "values": {"filled_shells": {"V 3d": {"electrons_per_atom": 3.9, "centre_eV": -1.62, "lower_mark_eV": -3.5, "upper_mark_eV": -0.4}, "Mo 4d": {"electrons_per_atom": 5.3, "centre_eV": -2.43, "lower_mark_eV": -4.1, "upper_mark_eV": -0.8}, "Cr 3d": {"electrons_per_atom": 5.1, "centre_eV": -1.74, "lower_mark_eV": -3.4, "upper_mark_eV": -0.5}}, "states_at_the_fermi_level_per_eV_per_atom": 0.55, "mean_states_per_eV_per_atom_in_ranges_from_the_fermi_level": {"−1.5 to 0 eV": 1.35, "−0.3 to 0 eV": 0.8, "0 to 0.3 eV": 0.5, "0 to 1.5 eV": 0.72}, "shares_at_the_fermi_level_percent": {"V 3d": 41, "Mo 4d": 20, "Cr 3d": 19, "the rest": 19}, "states_at_the_fermi_level_per_eV_per_atom_of_its_element": {"V 3d": 0.57, "Mo 4d": 0.28, "Cr 3d": 0.54}}, "ground_state": {"method": "r²SCAN", "program": "our DFT code", "energy_above_hull_meV_per_atom": 66, "magnetic_order": "ferrimagnetic"}, "notes_on_the_results": {"notes": ["Within 1.5 eV of the Fermi level the density of states, per eV and atom and averaged over about 0.1 eV, is highest (1.64) at −0.80 eV. Within 1.5 eV of the Fermi level it is lowest (0.38) at +0.45 eV."]}, "run_times": {"this_property": ["Our DFT code, r²SCAN single point with density of states (10 atoms, 648 k-points, 3,840-point k-mesh for the density of states, spin-polarised): 1.7 min on 16 vCPUs (AMD EPYC)."]}}